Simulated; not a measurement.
{"formula": "Li3Rh2PuS6", "space_group": "C2/m", "property": "Bader charges", "method": {"name": "r²SCAN, with Bader's analysis of the density", "program": "our DFT code", "known_error": "In our tests on over 100 crystals, our DFT code's and VASP's mean charges of an element differed by 0.01 e in the median, and by about 0.3 e at most, in perchlorates, where our DFT code's match a calculation with all the electrons."}, "notes": ["Sites are numbered by element in the order of the structure's list, and are given only where an element's atoms differ by 0.05 e or more.", "A Bader charge is not an oxidation state: in a salt it's usually smaller, and in an alloy it also counts how the atoms share the space.", "Our own script averages the atoms' charges, and gives any maximum of the density on a bond between two like atoms of a non-metal or metalloid to those atoms.", "The values leave out spin–orbit coupling.", "The remaining notes are on the crystal's structure and ground state.", "A partly filled 5f shell has several states in r²SCAN, and a calculation can end in one that is up to 0.1 eV per atom above the lowest, with another gap and another ranking of the magnetic orders.", "r²SCAN puts the filled 5f levels of plutonium too high and the empty ones too low, so the real gap may be much wider than r²SCAN's.", "The ground state's two gaps alone don't show whether spin–orbit coupling has inverted the bands.", "With spin–orbit coupling a gap in r²SCAN is usually too narrow, unless the bands are inverted, so it needn't be nearer the real one than the gap without.", "r²SCAN can choose the wrong magnetic order, or give one to a crystal that really has none."], "caution": "The crystal's structure or ground state is in some doubt; see the notes after the results.", "values": {"mean_charges_e": {"Li": 0.9, "Rh": 0.59, "Pu": 1.77, "S": -0.94}, "charges_of_unlike_sites_e": {"S1": -0.98, "S2": -0.93}, "mean_basin_volumes_Å3": {"Li": 3.7, "Rh": 14.1, "Pu": 18.9, "S": 24.5}}, "structure": {"cell": {"a": 6.184, "b": 10.701, "c": 6.534, "beta": 108.39}, "sites": [["Li", "2a", 0, 0, 0], ["Li", "4g", 0, 0.3351, 0], ["Rh", "4h", 0, 0.1668, 0.5], ["Pu", "2d", 0, 0.5, 0.5], ["S", "4i", 0.2066, 0, 0.7347], ["S", "8j", 0.237, 0.1866, 0.2688]], "relaxed_in": "r²SCAN", "starting_structure": "a calculated one from the Alexandria database"}, "ground_state": {"method": "r²SCAN", "program": "our DFT code", "energy_above_hull_meV_per_atom": 32, "magnetic_order": "antiferromagnetic"}, "notes_on_the_results": {"notes": ["The remaining notes are on the crystal's structure and ground state.", "The ground state's moments on plutonium are the spins alone, without the orbital moments that spin–orbit coupling brings. The real moments on plutonium, and their order, may be quite different, or they may vanish."]}, "run_times": {"this_property": ["Our DFT code, r²SCAN single point with Bader charges (24 atoms, 96 k-points, spin-polarised): 65 s on 16 vCPUs (Intel Xeon)."]}}